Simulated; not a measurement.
{"molecule": "MoCl2", "what": "The cross section and rate for the ionisation of molybdenum dichloride by electrons, with its polarisability, in the gas", "formula": "Cl2Mo", "about": "Each species is calculated as one molecule in vacuum, in its lowest form found. Molecules are chosen to fill series, and some have never been made.", "series": ["The ions of MCl2, in the gas", "The ions of MoClX, in the gas", "The ions of MoX2, in the gas", "The ions of MoOₙCl2, in the gas", "The ions of Mo(NtBu)ₙCl2, in the gas", "The ions of MoCpₙCl2, in the gas", "The ions of MoCp₂₋ₙClₙ, in the gas", "The ions of MoHₙCl2, in the gas", "The ions of MoH₂₋ₙClₙ, in the gas", "The ions of MoMe₂₋ₙClₙ, in the gas", "The ions of MoFₙCl2, in the gas", "The ions of MoF₂₋ₙClₙ, in the gas", "The ions of MoClₙ, in the gas", "The ions of MoCl2Brₙ, in the gas", "The ions of MoCl₂₋ₙBrₙ, in the gas", "The ions of MoCl₂₋ₙIₙ, in the gas", "The ions of MoCl₂₋ₙ(NH2)ₙ, in the gas", "The ions of MoCl₂₋ₙ(NMe2)ₙ, in the gas", "The ions of MoCl₂₋ₙ(OH)ₙ, in the gas", "The ions of MoCl₂₋ₙ(OMe)ₙ, in the gas", "The ions of MoCl2(CO)ₙ, in the gas", "The ions of MoCl2(PMe3)ₙ, in the gas", "The ions of MoCl2(NCMe)ₙ, in the gas"], "method": {"structure": "The lowest form found of the neutral, a quintet, from starts that the learned potential OrbMol-v2 proposed. It was relaxed in ωB97X-D3(BJ), in PySCF.", "cross_section": "The binary-encounter-Bethe (BEB) model of Kim and Rudd (Phys. Rev. A 50, 3954), a formula with no fitted constant, on the binding and kinetic energies of Hartree–Fock orbitals from PySCF 2.15.1. Those are in def2-TZVP. The level with the largest share (88%) of the orbital that ωB97X-D3(BJ)'s ion lacks is moved to ωB97M-V's vertical ionisation energy, as is any that lies above that, and the others keep Hartree–Fock's energies, which are often too deep. The rates depend strongly on those levels, so they're rougher than the peak. It's the total over all the ions that a collision gives, but leaves out excitation followed by autoionisation. Orbitals of like energies are listed together. Atoms beyond Ne have that basis uncontracted, and SBKJC core potentials, after Huo and Kim (Chem. Phys. Lett. 319, 576). Ionisation from those cores is left out.", "on_G₀W₀'s_levels": "The same sum, on ωB97X-D3(BJ)'s orbitals in that basis, with their binding energies from PySCF's G₀W₀ (density-fitted, by analytic continuation), and with no level moved. Each estimates a band of the photoelectron spectrum, without spin–orbit coupling, though beyond about 20 eV a real band often breaks up into satellites. Levels that DFT puts deeper than 40 eV only keep DFT's energies, and are marked so. A level's make-up is Löwdin's, in the free atoms' orbitals. Each spin has levels of its own, which only roughly stand for the ion's multiplets.", "dipole_and_polarisability": "ωB97M-V without its VV10 term, in PySCF, with all electrons in x2c-TZVPPall and diffuse functions. The polarisability is the electronic part alone, from the dipole in small static fields."}, "checks_against_measurements": ["On 1 measured peak cross section of a transition metal's compound, BEB on Hartree–Fock's levels is off by 0.30 Å² (2.0%), but that is too few to judge. BEB on G₀W₀'s levels is off by 9.7%.", "The rates, and the cross sections away from the peak, aren't checked.", "On 23 measured first photoelectron bands of transition metals' compounds (mostly closed shells), G₀W₀ is off by a mean of 0.25 eV (2.6%) and at most 0.7 eV, which passes the limit of 5% that was set beforehand. Their deeper levels aren't checked.", "On 16 measured polarisabilities (of hydrides, halides, three metallocenes and OsO4), ωB97M-V is off by a mean of 0.31 Å³ (3.6%), which passes the limit of 6% that was set beforehand, as do its trends. It had no case like this one, so this counts as unchecked."], "vertical_ionisation_energy_eV": {"ωB97M-V": 8.88, "PBE0-D3(BJ)": 8.83, "r²SCAN-D4": 8.67, "B2GP-PLYP-D3(BJ)": 8.73, "CCSD(T)": 8.78}, "Hartree–Fock_orbitals_[binding_eV,kinetic_eV,electrons]": [[10.2, 34.6, 1], [10.4, 43.6, 1, "moved to the ionisation energy"], [11.7, 39.5, 2], [12.4, 22.6, 4], [12.6, 22.2, 1], [13.4, 27.2, 2], [13.5, 36.7, 2], [14.1, 24.9, 1], [14.5, 36.5, 1], [15.0, 33.0, 1], [28.7, 15.7, 4], [47.1, 51.4, 1], [48.6, 50.3, 2], [54.9, 49.6, 3], [80.2, 33.1, 1], [85.4, 32.4, 1]], "BEB_cross_section_Å²": {"10 eV": 0.0806, "12 eV": 0.36, "15 eV": 1.83, "20 eV": 4.67, "30 eV": 8.07, "50 eV": 10.6, "70 eV": 11.1, "100 eV": 10.7, "200 eV": 8.36, "500 eV": 4.86, "1000 eV": 2.94}, "its_peak": {"eV": 70, "Å²": 11.1}, "BEB_rate_coefficient_for_Maxwellian_electrons_m³_per_s": {"kT = 2 eV": {"value": 2.9e-16, "with_the_methods'_highest_and_lowest_ionisation_energies": [2.9e-16, 3e-16]}, "kT = 3 eV": {"value": 2.4e-15, "with_the_methods'_highest_and_lowest_ionisation_energies": [2.4e-15, 2.5e-15]}, "kT = 5 eV": {"value": 1.6e-14, "with_the_methods'_highest_and_lowest_ionisation_energies": [1.6e-14, 1.6e-14]}, "kT = 10 eV": {"value": 8.2e-14, "with_the_methods'_highest_and_lowest_ionisation_energies": [8.2e-14, 8.2e-14]}}, "on_G₀W₀'s_levels": {"G₀W₀_levels_[binding_eV,kinetic_eV,electrons,make-up]": [[8.8, 49.2, 1, "59% Mo 4d, 39% Cl 3p"], [9.1, 35.5, 1, "47% Mo 4d, 30% Mo 5s"], [9.9, 49.5, 2, "81% Mo 4d"], [11.8, 23.0, 5, "95% Cl 3p"], [12.2, 26.3, 2, "80% Cl 3p"], [12.7, 28.7, 2, "72% Cl 3p, 27% Mo 4d"], [12.9, 29.1, 1, "76% Cl 3p, 21% Mo 4d"], [13.3, 25.7, 1, "81% Cl 3p"], [13.7, 29.6, 1, "68% Cl 3p, 26% Mo 4d"], [24.4, 15.8, 4, "92% Cl 3s"], [43.8, 50.9, 1, "100% Mo 4p", "DFT's"], [44.9, 50.1, 2, "98% Mo 4p", "DFT's"], [47.5, 50.0, 3, "99% Mo 4p", "DFT's"], [72.0, 33.2, 1, "99% Mo 4s", "DFT's"], [74.4, 33.0, 1, "99% Mo 4s", "DFT's"]], "BEB_cross_section_Å²": {"10 eV": 0.154, "12 eV": 0.696, "15 eV": 2.79, "20 eV": 5.96, "30 eV": 9.73, "50 eV": 12.4, "70 eV": 12.7, "100 eV": 12.2, "200 eV": 9.41, "500 eV": 5.42, "1000 eV": 3.26}, "its_peak": {"eV": 66, "Å²": 12.7}, "BEB_rate_coefficient_for_Maxwellian_electrons_m³_per_s": {"kT = 2 eV": 4.6e-16, "kT = 3 eV": 3.5e-15, "kT = 5 eV": 2.1e-14, "kT = 10 eV": 1e-13}, "agreement": "Its first level, at 8.85 eV, is within 1% of ωB97M-V's vertical ionisation energy without its spin–orbit shift. Its peak is 15% above that on Hartree–Fock's levels, and its rate at kT = 3 eV is 45% above theirs."}, "in_ωB97M-V": {"dipole_moment_D": 2.71, "mean_polarisability_Å³": 10.7}, "atoms_in_ωB97X-D3(BJ)_Å": "Mo 0.000 0.000 0.000; Cl 1.593 1.501 -0.582; Cl -2.191 -0.144 -0.554", "run_times": ["ωB97X-D3(BJ) relaxations of a neutral species, with its vibrations, and its single points in four functionals and with spin–orbit coupling, and its ions at that structure, its Hartree–Fock orbitals and its dipole in small fields, in PySCF (3 atoms): 558 s on 4 vCPUs (AMD EPYC).", "ωB97X-D3(BJ) single points of a neutral and its cation, with the neutral's Hartree–Fock orbitals and G0W0 levels, in PySCF (3 atoms): 43 s on 4 vCPUs (Intel Xeon)."]}